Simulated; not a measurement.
{"material": "monolayer ZrS₂ on Ir(100)", "family": "contacts to monolayer semiconductors", "design": {"channel": "ZrS2", "contact": "Ir", "face": "(100)"}, "system": "monolayer ZrS₂ on Ir(100)", "channel": "ZrS₂", "contact": "Ir", "contact_structure": "fcc", "contact_face": "(100)", "method": "One unstrained sheet on a slab of the contact, relaxed in r²SCAN+rVV10 by our DFT code, with 0.1 eV of Gaussian smearing, from a structure that the learned potential PET-MAD had chosen and relaxed. The free sheet's HSE06 band edges, with spin–orbit shifts from r²SCAN in VASP, are placed by the electrostatic potential at the sheet's innermost atoms. The values are the cells' weighted mean.", "check_against_measurements": {"summary": "Against published spectra of 18 monolayers on clean conductors (such as those of Bruix et al.), hole barriers were 0.20 eV off (root mean square, and 0.64 at worst), and the change from one channel to another 0.13 eV off, while three monolayer transistors' electron barriers (Xing et al. and Liu et al.) were 0.16 to 0.63 eV under the calculated ones. The change from one contact to another is much less sure: in those spectra it was 0.23 eV off, no better than predicting no change (0.20), and in devices, mostly of thicker flakes that were calculated as one sheet, it was 0.34 eV off against 0.42, a gain that rests on one laboratory's series, with only 5 of 14 large calculated changes measured at half their size or more. One more measured contact gave no result, as its relaxation didn't settle. A later comparison, with one spectrum each of MoSSe, WSSe, PtTe₂, phosphorene, arsenene and PbI₂ (such as that of Sakano et al.), was worse: their hole barriers were 0.38 eV off (0.73 for phosphorene), and a change of channel 0.41 eV, against 0.73 for predicting none. Beyond those, only the dichalcogenides of Mo and W, PtSe₂, InSe and GaSe were compared. The other properties, the metallic compounds and most of the other contacts weren't.", "properties": {"electron barrier": {"bar": "missed, with an error of 0.23 eV in a change of contact in spectra, against 0.20 for predicting no change, though it met the bar in devices and, over all the spectra, for a change of channel", "least_change_taken_as_resolved": "0.45 eV"}, "hole barrier": {"bar": "missed, with an error of 0.23 eV in a change of contact in spectra, against 0.20 for predicting no change, though it met the bar in devices and, over all the spectra, for a change of channel", "least_change_taken_as_resolved": "0.45 eV"}}, "failed": {"a barrier's change between two contacts, against spectra": "an error in a change of 0.23 eV, against a bar of 0.40 and 0.20 for predicting no change, though it beat that against devices"}}, "limits": "This is an ideal, clean and static contact to an undoped sheet, unlike a metal that is evaporated straight onto one. The free sheet's edges are moved rigidly, which leaves out the contact's screening of the gap and the mixing of their states. Barriers read from transistors can be far lower. Only pure Fe, Co and Ni have spin, and no charge density wave is looked for, though a contact's free top layer can relax into one. The sheet can shift one thin slab's work function by up to about 0.3 eV.", "caution": "Some of these results are doubtful; see the notes after them.", "definitions": "The electron barrier is the sheet's conduction edge less the Fermi level, and the hole barrier the Fermi level less its valence edge. The spacing is between the two facing planes of atoms. The work of separation parts the two without letting either relax.", "free_sheet": {"structure": "1T", "lattice_A": [3.678, 3.678], "ionisation_energy_eV": 7.059, "electron_affinity_eV": 5.073}, "values": {"electron_barrier_eV": 0.744, "hole_barrier_eV": 1.242, "work_function_of_slab_underside_eV": 5.745, "vacuum_level_change_on_adding_sheet_eV": -0.588, "rigid_work_of_separation_J_per_m2": 2.357, "spacing_between_outer_planes_A": 2.071}, "cells": [{"contact_thickness": "5 planes", "contact_strains": [0.0145, -0.0072], "area_A2": 140.59, "weight": 0.5, "values": {"electron_barrier_eV": 0.742, "hole_barrier_eV": 1.245, "work_function_of_slab_underside_eV": 5.762, "vacuum_level_change_on_adding_sheet_eV": -0.609, "rigid_work_of_separation_J_per_m2": 2.343, "spacing_between_outer_planes_A": 2.073}, "largest_force_eV_per_A": 0.036, "structure_from_learned_potential": {"cell_A": [[-1.839, 9.556, 0.0], [-14.712, 0.0, 0.0], [0.0, 0.0, 26.887]], "symbols": ["Zr", "S", "S", "Zr", "S", "S", "Zr", "S", "S", "Zr", "S", "S", "Zr", "S", "S", "Zr", "S", "S", "Zr", "S", "S", "Zr", "S", "S", "Zr", "S", "S", "Zr", "S", "S", "Zr", "S", "S", "Zr", "S", "S", "Ir", "Ir", "Ir", "Ir", "Ir", "Ir", "Ir", "Ir", "Ir", "Ir", "Ir", "Ir", "Ir", "Ir", "Ir", "Ir", "Ir", "Ir", "Ir", "Ir", "Ir", "Ir", "Ir", "Ir", "Ir", "Ir", "Ir", "Ir", "Ir", "Ir", "Ir", "Ir", "Ir", "Ir", "Ir", "Ir", "Ir", "Ir", "Ir", "Ir", "Ir", "Ir", "Ir", "Ir", "Ir", "Ir", "Ir", "Ir", "Ir", "Ir", "Ir", "Ir", "Ir", "Ir", "Ir", "Ir", "Ir", "Ir", "Ir", "Ir", "Ir", "Ir", "Ir", "Ir", "Ir", "Ir", "Ir", "Ir", "Ir", "Ir", "Ir", "Ir", "Ir", "Ir", "Ir", "Ir", "Ir", "Ir", "Ir", "Ir", "Ir", "Ir", "Ir", "Ir", "Ir", "Ir", "Ir", "Ir", "Ir", "Ir", "Ir", "Ir", "Ir", "Ir", "Ir"], "positions_A": [[-12.246, 7.417, 18.335], [-12.145, 9.53, 19.75], [-10.735, 8.46, 16.509], [-14.106, 10.549, 18.535], [-14.107, 12.736, 19.887], [-12.511, 11.571, 16.81], [-15.952, 13.771, 18.486], [-15.891, 15.924, 19.883], [-14.197, 14.799, 16.888], [-8.687, 7.286, 17.587], [-8.683, 9.344, 19.315], [-6.886, 8.719, 16.455], [-10.498, 10.539, 17.956], [-10.498, 12.594, 19.621], [-8.725, 11.788, 16.662], [-12.355, 13.751, 18.285], [-12.082, 15.94, 19.515], [-10.775, 14.57, 16.472], [-4.796, 7.458, 17.306], [-4.75, 9.46, 18.981], [-2.475, 8.332, 16.46], [-6.83, 10.603, 18.267], [-6.697, 12.811, 19.393], [-5.429, 11.576, 16.37], [-8.708, 13.71, 18.299], [-8.524, 16.078, 19.016], [-7.123, 14.654, 16.423], [-1.135, 7.465, 18.474], [-1.51, 9.673, 19.516], [0.656, 8.532, 16.921], [-3.155, 10.696, 17.255], [-3.374, 12.622, 19.007], [-0.93, 11.815, 16.821], [-4.749, 13.917, 17.233], [-5.072, 15.795, 19.003], [-2.583, 15.081, 16.735], [-8.614, 0.503, 14.616], [-11.114, 1.531, 14.574], [-13.644, 2.52, 14.563], [0.0, 0.037, 14.587], [-2.443, 1.001, 14.631], [-5.022, 2.017, 14.524], [-7.528, 2.992, 14.539], [-10.041, 4.029, 14.554], [-12.572, 5.041, 14.587], [-15.101, 6.031, 14.539], [-1.457, 3.528, 14.576], [-3.906, 4.53, 14.597], [-6.483, 5.547, 14.516], [-8.941, 6.578, 14.67], [-11.515, 7.531, 14.535], [-14.042, 8.559, 14.602], [-2.963, 6.993, 14.646], [-5.398, 8.059, 14.632], [-7.958, 9.062, 14.498], [-9.728, 8.299, 12.699], [-12.244, 9.305, 12.699], [-12.922, 0.754, 12.699], [-15.826, 7.796, 12.699], [-3.63, 8.802, 12.699], [-4.307, 0.252, 12.699], [-6.824, 1.257, 12.699], [-9.34, 2.263, 12.699], [-11.857, 3.269, 12.699], [-14.374, 4.275, 12.699], [-0.726, 1.76, 12.699], [-3.243, 2.766, 12.699], [-5.759, 3.772, 12.699], [-8.276, 4.778, 12.699], [-10.792, 5.784, 12.699], [-13.309, 6.79, 12.699], [-2.178, 5.281, 12.699], [-4.694, 6.287, 12.699], [-7.211, 7.293, 12.699], [-9.002, 6.538, 10.76], [-11.518, 7.544, 10.76], [-14.035, 8.55, 10.76], [-15.1, 6.035, 10.76], [-2.904, 7.041, 10.76], [-5.42, 8.047, 10.76], [-7.937, 9.053, 10.76], [-8.614, 0.503, 10.76], [-11.131, 1.509, 10.76], [-13.648, 2.515, 10.76], [0.0, 0.0, 10.76], [-2.517, 1.006, 10.76], [-5.033, 2.012, 10.76], [-7.55, 3.018, 10.76], [-10.066, 4.024, 10.76], [-12.583, 5.03, 10.76], [-1.452, 3.521, 10.76], [-3.968, 4.526, 10.76], [-6.485, 5.532, 10.76], [-8.276, 4.778, 8.818], [-10.792, 5.784, 8.818], [-13.309, 6.79, 8.818], [-14.374, 4.275, 8.818], [-2.178, 5.281, 8.818], [-4.694, 6.287, 8.818], [-7.211, 7.293, 8.818], [-9.728, 8.299, 8.818], [-12.244, 9.305, 8.818], [-12.922, 0.754, 8.818], [-15.826, 7.796, 8.818], [-3.63, 8.802, 8.818], [-4.307, 0.252, 8.818], [-6.824, 1.257, 8.818], [-9.34, 2.263, 8.818], [-11.857, 3.269, 8.818], [-0.726, 1.76, 8.818], [-3.243, 2.766, 8.818], [-5.759, 3.772, 8.818], [-7.55, 3.018, 7.0], [-10.066, 4.024, 7.0], [-12.583, 5.03, 7.0], [-13.648, 2.515, 7.0], [-1.452, 3.521, 7.0], [-3.968, 4.526, 7.0], [-6.485, 5.532, 7.0], [-9.002, 6.538, 7.0], [-11.518, 7.544, 7.0], [-14.035, 8.55, 7.0], [-15.1, 6.035, 7.0], [-2.904, 7.041, 7.0], [-5.42, 8.047, 7.0], [-7.937, 9.053, 7.0], [-8.614, 0.503, 7.0], [-11.131, 1.509, 7.0], [0.0, 0.0, 7.0], [-2.517, 1.006, 7.0], [-5.033, 2.012, 7.0]]}, "structure_after_dft": {"cell_A": [[-1.839, 9.556, 0.0], [-14.712, 0.0, 0.0], [0.0, 0.0, 26.887]], "symbols": ["Zr", "S", "S", "Zr", "S", "S", "Zr", "S", "S", "Zr", "S", "S", "Zr", "S", "S", "Zr", "S", "S", "Zr", "S", "S", "Zr", "S", "S", "Zr", "S", "S", "Zr", "S", "S", "Zr", "S", "S", "Zr", "S", "S", "Ir", "Ir", "Ir", "Ir", "Ir", "Ir", "Ir", "Ir", "Ir", "Ir", "Ir", "Ir", "Ir", "Ir", "Ir", "Ir", "Ir", "Ir", "Ir", "Ir", "Ir", "Ir", "Ir", "Ir", "Ir", "Ir", "Ir", "Ir", "Ir", "Ir", "Ir", "Ir", "Ir", "Ir", "Ir", "Ir", "Ir", "Ir", "Ir", "Ir", "Ir", "Ir", "Ir", "Ir", "Ir", "Ir", "Ir", "Ir", "Ir", "Ir", "Ir", "Ir", "Ir", "Ir", "Ir", "Ir", "Ir", "Ir", "Ir", "Ir", "Ir", "Ir", "Ir", "Ir", "Ir", "Ir", "Ir", "Ir", "Ir", "Ir", "Ir", "Ir", "Ir", "Ir", "Ir", "Ir", "Ir", "Ir", "Ir", "Ir", "Ir", "Ir", "Ir", "Ir", "Ir", "Ir", "Ir", "Ir", "Ir", "Ir", "Ir", "Ir", "Ir", "Ir", "Ir"], "positions_A": [[-12.24, 7.324, 18.549], [-12.052, 9.552, 19.621], [-10.904, 8.151, 16.607], [-14.082, 10.482, 18.527], [-14.107, 12.656, 19.88], [-12.561, 11.574, 16.785], [-15.962, 13.702, 18.504], [-15.963, 15.825, 19.93], [-14.194, 14.752, 16.941], [-8.614, 7.274, 17.333], [-8.714, 9.307, 19.06], [-6.767, 8.743, 16.427], [-10.418, 10.456, 17.498], [-10.424, 12.424, 19.43], [-8.492, 11.786, 16.567], [-12.317, 13.707, 18.374], [-11.985, 15.895, 19.492], [-10.81, 14.442, 16.496], [-4.746, 7.394, 17.211], [-4.686, 9.348, 18.978], [-2.399, 8.287, 16.411], [-6.716, 10.535, 18.331], [-6.664, 12.783, 19.391], [-5.378, 11.508, 16.428], [-8.648, 13.668, 18.256], [-8.523, 16.042, 18.887], [-7.092, 14.605, 16.402], [-1.157, 7.378, 18.47], [-1.493, 9.613, 19.466], [0.686, 8.418, 16.96], [-3.126, 10.614, 17.239], [-3.359, 12.551, 19.021], [-0.927, 11.769, 16.826], [-4.754, 13.832, 17.251], [-5.082, 15.745, 18.987], [-2.596, 14.998, 16.73], [-8.633, 0.52, 14.541], [-11.126, 1.51, 14.557], [-13.652, 2.52, 14.555], [0.032, 0.064, 14.58], [-2.429, 0.995, 14.584], [-5.046, 2.008, 14.554], [-7.584, 3.002, 14.53], [-10.066, 4.024, 14.518], [-12.557, 5.034, 14.59], [-15.086, 6.031, 14.534], [-1.454, 3.518, 14.531], [-3.885, 4.498, 14.573], [-6.523, 5.564, 14.534], [-8.984, 6.574, 14.582], [-11.516, 7.544, 14.501], [-14.028, 8.555, 14.596], [-2.959, 6.963, 14.618], [-5.371, 8.036, 14.576], [-8.035, 9.061, 14.566], [-9.728, 8.299, 12.702], [-12.244, 9.305, 12.702], [-12.922, 0.754, 12.702], [-15.826, 7.796, 12.702], [-3.63, 8.802, 12.702], [-4.307, 0.252, 12.702], [-6.824, 1.257, 12.702], [-9.34, 2.263, 12.702], [-11.857, 3.269, 12.702], [-14.374, 4.275, 12.702], [-0.726, 1.76, 12.702], [-3.243, 2.766, 12.702], [-5.759, 3.772, 12.702], [-8.276, 4.778, 12.702], [-10.792, 5.784, 12.702], [-13.309, 6.79, 12.702], [-2.178, 5.281, 12.702], [-4.694, 6.287, 12.702], [-7.211, 7.293, 12.702], [-9.002, 6.538, 10.782], [-11.518, 7.544, 10.782], [-14.035, 8.55, 10.782], [-15.1, 6.035, 10.782], [-2.904, 7.041, 10.782], [-5.42, 8.047, 10.782], [-7.937, 9.053, 10.782], [-8.614, 0.503, 10.782], [-11.131, 1.509, 10.782], [-13.648, 2.515, 10.782], [0.0, 0.0, 10.782], [-2.517, 1.006, 10.782], [-5.033, 2.012, 10.782], [-7.55, 3.018, 10.782], [-10.066, 4.024, 10.782], [-12.583, 5.03, 10.782], [-1.452, 3.521, 10.782], [-3.968, 4.526, 10.782], [-6.485, 5.532, 10.782], [-8.276, 4.778, 8.839], [-10.792, 5.784, 8.839], [-13.309, 6.79, 8.839], [-14.374, 4.275, 8.839], [-2.178, 5.281, 8.839], [-4.694, 6.287, 8.839], [-7.211, 7.293, 8.839], [-9.728, 8.299, 8.839], [-12.244, 9.305, 8.839], [-12.922, 0.754, 8.839], [-15.826, 7.796, 8.839], [-3.63, 8.802, 8.839], [-4.307, 0.252, 8.839], [-6.824, 1.257, 8.839], [-9.34, 2.263, 8.839], [-11.857, 3.269, 8.839], [-0.726, 1.76, 8.839], [-3.243, 2.766, 8.839], [-5.759, 3.772, 8.839], [-7.55, 3.018, 7.037], [-10.066, 4.024, 7.037], [-12.583, 5.03, 7.037], [-13.648, 2.515, 7.037], [-1.452, 3.521, 7.037], [-3.968, 4.526, 7.037], [-6.485, 5.532, 7.037], [-9.002, 6.538, 7.037], [-11.518, 7.544, 7.037], [-14.035, 8.55, 7.037], [-15.1, 6.035, 7.037], [-2.904, 7.041, 7.037], [-5.42, 8.047, 7.037], [-7.937, 9.053, 7.037], [-8.614, 0.503, 7.037], [-11.131, 1.509, 7.037], [0.0, 0.0, 7.037], [-2.517, 1.006, 7.037], [-5.033, 2.012, 7.037]]}}, {"contact_thickness": "6 planes", "contact_strains": [0.0145, -0.0072], "area_A2": 140.59, "weight": 0.5, "values": {"electron_barrier_eV": 0.746, "hole_barrier_eV": 1.24, "work_function_of_slab_underside_eV": 5.728, "vacuum_level_change_on_adding_sheet_eV": -0.567, "rigid_work_of_separation_J_per_m2": 2.371, "spacing_between_outer_planes_A": 2.07}, "largest_force_eV_per_A": 0.023, "structure_from_learned_potential": {"cell_A": [[-1.839, 9.556, 0.0], [-14.712, 0.0, 0.0], [0.0, 0.0, 28.811]], "symbols": ["Zr", "S", "S", "Zr", "S", "S", "Zr", "S", "S", "Zr", "S", "S", "Zr", "S", "S", "Zr", "S", "S", "Zr", "S", "S", "Zr", "S", "S", "Zr", "S", "S", "Zr", "S", "S", "Zr", "S", "S", "Zr", "S", "S", "Ir", "Ir", "Ir", "Ir", "Ir", "Ir", "Ir", "Ir", "Ir", "Ir", "Ir", "Ir", "Ir", "Ir", "Ir", "Ir", "Ir", "Ir", "Ir", "Ir", "Ir", "Ir", "Ir", "Ir", "Ir", "Ir", "Ir", "Ir", "Ir", "Ir", "Ir", "Ir", "Ir", "Ir", "Ir", "Ir", "Ir", "Ir", "Ir", "Ir", "Ir", "Ir", "Ir", "Ir", "Ir", "Ir", "Ir", "Ir", "Ir", "Ir", "Ir", "Ir", "Ir", "Ir", "Ir", "Ir", "Ir", "Ir", "Ir", "Ir", "Ir", "Ir", "Ir", "Ir", "Ir", "Ir", "Ir", "Ir", "Ir", "Ir", "Ir", "Ir", "Ir", "Ir", "Ir", "Ir", "Ir", "Ir", "Ir", "Ir", "Ir", "Ir", "Ir", "Ir", "Ir", "Ir", "Ir", "Ir", "Ir", "Ir", "Ir", "Ir", "Ir", "Ir", "Ir", "Ir", "Ir", "Ir", "Ir", "Ir", "Ir", "Ir", "Ir", "Ir", "Ir", "Ir", "Ir", "Ir", "Ir", "Ir", "Ir", "Ir", "Ir", "Ir"], "positions_A": [[-22.659, 6.373, 19.16], [-22.982, 8.251, 20.93], [-20.492, 7.534, 18.66], [-24.543, 9.472, 19.231], [-24.499, 11.472, 20.906], [-22.222, 10.345, 18.384], [-26.579, 12.616, 20.188], [-26.44, 14.824, 21.313], [-25.173, 13.589, 18.294], [-19.146, 6.226, 20.413], [-19.09, 8.38, 21.81], [-17.394, 7.255, 18.813], [-20.884, 9.475, 20.398], [-21.26, 11.684, 21.438], [-19.089, 10.54, 18.846], [-22.903, 12.709, 19.182], [-23.12, 14.635, 20.933], [-20.678, 13.827, 18.747], [-15.55, 6.204, 20.205], [-15.281, 8.39, 21.444], [-13.965, 7.028, 18.399], [-17.281, 9.428, 20.266], [-17.176, 11.545, 21.674], [-15.768, 10.465, 18.436], [-19.141, 12.558, 20.459], [-19.14, 14.744, 21.811], [-17.546, 13.58, 18.733], [-11.901, 6.169, 20.222], [-11.716, 8.535, 20.948], [-10.318, 7.112, 18.348], [-13.722, 9.297, 19.523], [-13.717, 11.357, 21.242], [-11.924, 10.727, 18.381], [-15.53, 12.548, 19.875], [-15.53, 14.604, 21.54], [-13.757, 13.802, 18.586], [-8.594, 0.515, 16.557], [-11.152, 1.517, 16.423], [-13.648, 2.514, 16.54], [0.004, -0.013, 16.46], [-2.524, 1.014, 16.527], [-5.033, 2.049, 16.512], [-7.477, 3.013, 16.556], [-10.055, 4.028, 16.451], [-12.56, 5.002, 16.463], [-15.074, 6.041, 16.482], [-1.435, 3.543, 16.499], [-3.965, 4.532, 16.488], [-6.491, 5.54, 16.501], [-8.941, 6.542, 16.521], [-11.516, 7.558, 16.441], [-13.974, 8.588, 16.595], [-2.893, 7.053, 16.512], [-5.422, 8.042, 16.464], [-7.996, 9.005, 16.571], [-9.728, 8.299, 14.622], [-12.244, 9.305, 14.622], [-12.922, 0.754, 14.622], [-15.826, 7.796, 14.622], [-3.63, 8.802, 14.622], [-4.307, 0.252, 14.622], [-6.824, 1.257, 14.622], [-9.34, 2.263, 14.622], [-11.857, 3.269, 14.622], [-14.374, 4.275, 14.622], [-0.726, 1.76, 14.622], [-3.243, 2.766, 14.622], [-5.759, 3.772, 14.622], [-8.276, 4.778, 14.622], [-10.792, 5.784, 14.622], [-13.309, 6.79, 14.622], [-2.178, 5.281, 14.622], [-4.694, 6.287, 14.622], [-7.211, 7.293, 14.622], [-9.002, 6.538, 12.698], [-11.518, 7.544, 12.698], [-14.035, 8.55, 12.698], [-15.1, 6.035, 12.698], [-2.904, 7.041, 12.698], [-5.42, 8.047, 12.698], [-7.937, 9.053, 12.698], [-8.614, 0.503, 12.698], [-11.131, 1.509, 12.698], [-13.648, 2.515, 12.698], [0.0, 0.0, 12.698], [-2.517, 1.006, 12.698], [-5.033, 2.012, 12.698], [-7.55, 3.018, 12.698], [-10.066, 4.024, 12.698], [-12.583, 5.03, 12.698], [-1.452, 3.521, 12.698], [-3.968, 4.526, 12.698], [-6.485, 5.532, 12.698], [-8.276, 4.778, 10.752], [-10.792, 5.784, 10.752], [-13.309, 6.79, 10.752], [-14.374, 4.275, 10.752], [-2.178, 5.281, 10.752], [-4.694, 6.287, 10.752], [-7.211, 7.293, 10.752], [-9.728, 8.299, 10.752], [-12.244, 9.305, 10.752], [-12.922, 0.754, 10.752], [-15.826, 7.796, 10.752], [-3.63, 8.802, 10.752], [-4.307, 0.252, 10.752], [-6.824, 1.257, 10.752], [-9.34, 2.263, 10.752], [-11.857, 3.269, 10.752], [-0.726, 1.76, 10.752], [-3.243, 2.766, 10.752], [-5.759, 3.772, 10.752], [-7.55, 3.018, 8.82], [-10.066, 4.024, 8.82], [-12.583, 5.03, 8.82], [-13.648, 2.515, 8.82], [-1.452, 3.521, 8.82], [-3.968, 4.526, 8.82], [-6.485, 5.532, 8.82], [-9.002, 6.538, 8.82], [-11.518, 7.544, 8.82], [-14.035, 8.55, 8.82], [-15.1, 6.035, 8.82], [-2.904, 7.041, 8.82], [-5.42, 8.047, 8.82], [-7.937, 9.053, 8.82], [-8.614, 0.503, 8.82], [-11.131, 1.509, 8.82], [0.0, 0.0, 8.82], [-2.517, 1.006, 8.82], [-5.033, 2.012, 8.82], [-6.824, 1.257, 7.0], [-9.34, 2.263, 7.0], [-11.857, 3.269, 7.0], [-12.922, 0.754, 7.0], [-0.726, 1.76, 7.0], [-3.243, 2.766, 7.0], [-5.759, 3.772, 7.0], [-8.276, 4.778, 7.0], [-10.792, 5.784, 7.0], [-13.309, 6.79, 7.0], [-14.374, 4.275, 7.0], [-2.178, 5.281, 7.0], [-4.694, 6.287, 7.0], [-7.211, 7.293, 7.0], [-9.728, 8.299, 7.0], [-12.244, 9.305, 7.0], [-15.826, 7.796, 7.0], [-3.63, 8.802, 7.0], [-4.307, 0.252, 7.0]]}, "structure_after_dft": {"cell_A": [[-1.839, 9.556, 0.0], [-14.712, 0.0, 0.0], [0.0, 0.0, 28.811]], "symbols": ["Zr", "S", "S", "Zr", "S", "S", "Zr", "S", "S", "Zr", "S", "S", "Zr", "S", "S", "Zr", "S", "S", "Zr", "S", "S", "Zr", "S", "S", "Zr", "S", "S", "Zr", "S", "S", "Zr", "S", "S", "Zr", "S", "S", "Ir", "Ir", "Ir", "Ir", "Ir", "Ir", "Ir", "Ir", "Ir", "Ir", "Ir", "Ir", "Ir", "Ir", "Ir", "Ir", "Ir", "Ir", "Ir", "Ir", "Ir", "Ir", "Ir", "Ir", "Ir", "Ir", "Ir", "Ir", "Ir", "Ir", "Ir", "Ir", "Ir", "Ir", "Ir", "Ir", "Ir", "Ir", "Ir", "Ir", "Ir", "Ir", "Ir", "Ir", "Ir", "Ir", "Ir", "Ir", "Ir", "Ir", "Ir", "Ir", "Ir", "Ir", "Ir", "Ir", "Ir", "Ir", "Ir", "Ir", "Ir", "Ir", "Ir", "Ir", "Ir", "Ir", "Ir", "Ir", "Ir", "Ir", "Ir", "Ir", "Ir", "Ir", "Ir", "Ir", "Ir", "Ir", "Ir", "Ir", "Ir", "Ir", "Ir", "Ir", "Ir", "Ir", "Ir", "Ir", "Ir", "Ir", "Ir", "Ir", "Ir", "Ir", "Ir", "Ir", "Ir", "Ir", "Ir", "Ir", "Ir", "Ir", "Ir", "Ir", "Ir", "Ir", "Ir", "Ir", "Ir", "Ir", "Ir", "Ir", "Ir", "Ir"], "positions_A": [[-22.657, 6.284, 19.165], [-22.985, 8.198, 20.908], [-20.504, 7.463, 18.647], [-24.494, 9.408, 19.135], [-24.424, 11.366, 20.901], [-22.153, 10.304, 18.334], [-26.458, 12.542, 20.249], [-26.4, 14.792, 21.31], [-25.123, 13.518, 18.346], [-19.153, 6.167, 20.416], [-19.151, 8.29, 21.842], [-17.388, 7.217, 18.849], [-20.908, 9.395, 20.389], [-21.23, 11.628, 21.392], [-19.064, 10.44, 18.874], [-22.872, 12.636, 19.154], [-23.096, 14.569, 20.941], [-20.669, 13.783, 18.744], [-15.503, 6.171, 20.263], [-15.181, 8.352, 21.404], [-13.988, 6.911, 18.395], [-17.272, 9.346, 20.462], [-17.086, 11.571, 21.541], [-15.938, 10.174, 18.516], [-19.116, 12.507, 20.447], [-19.128, 14.683, 21.787], [-17.592, 13.582, 18.696], [-11.828, 6.122, 20.177], [-11.721, 8.497, 20.808], [-10.279, 7.066, 18.323], [-13.656, 9.296, 19.259], [-13.748, 11.323, 20.988], [-11.8, 10.751, 18.351], [-15.448, 12.471, 19.42], [-15.458, 14.445, 21.339], [-13.525, 13.799, 18.484], [-8.568, 0.499, 16.493], [-11.218, 1.512, 16.48], [-13.662, 2.532, 16.461], [0.0, 0.001, 16.417], [-2.508, 1.007, 16.519], [-5.003, 2.073, 16.496], [-7.466, 3.008, 16.502], [-10.079, 4.023, 16.467], [-12.613, 5.011, 16.448], [-15.105, 6.035, 16.435], [-1.447, 3.525, 16.472], [-3.972, 4.531, 16.475], [-6.49, 5.529, 16.454], [-8.925, 6.516, 16.487], [-11.549, 7.571, 16.45], [-14.014, 8.583, 16.508], [-2.884, 7.05, 16.507], [-5.405, 8.043, 16.453], [-7.99, 8.982, 16.532], [-9.728, 8.299, 14.615], [-12.244, 9.305, 14.615], [-12.922, 0.754, 14.615], [-15.826, 7.796, 14.615], [-3.63, 8.802, 14.615], [-4.307, 0.252, 14.615], [-6.824, 1.257, 14.615], [-9.34, 2.263, 14.615], [-11.857, 3.269, 14.615], [-14.374, 4.275, 14.615], [-0.726, 1.76, 14.615], [-3.243, 2.766, 14.615], [-5.759, 3.772, 14.615], [-8.276, 4.778, 14.615], [-10.792, 5.784, 14.615], [-13.309, 6.79, 14.615], [-2.178, 5.281, 14.615], [-4.694, 6.287, 14.615], [-7.211, 7.293, 14.615], [-9.002, 6.538, 12.704], [-11.518, 7.544, 12.704], [-14.035, 8.55, 12.704], [-15.1, 6.035, 12.704], [-2.904, 7.041, 12.704], [-5.42, 8.047, 12.704], [-7.937, 9.053, 12.704], [-8.614, 0.503, 12.704], [-11.131, 1.509, 12.704], [-13.648, 2.515, 12.704], [0.0, 0.0, 12.704], [-2.517, 1.006, 12.704], [-5.033, 2.012, 12.704], [-7.55, 3.018, 12.704], [-10.066, 4.024, 12.704], [-12.583, 5.03, 12.704], [-1.452, 3.521, 12.704], [-3.968, 4.526, 12.704], [-6.485, 5.532, 12.704], [-8.276, 4.778, 10.78], [-10.792, 5.784, 10.78], [-13.309, 6.79, 10.78], [-14.374, 4.275, 10.78], [-2.178, 5.281, 10.78], [-4.694, 6.287, 10.78], [-7.211, 7.293, 10.78], [-9.728, 8.299, 10.78], [-12.244, 9.305, 10.78], [-12.922, 0.754, 10.78], [-15.826, 7.796, 10.78], [-3.63, 8.802, 10.78], [-4.307, 0.252, 10.78], [-6.824, 1.257, 10.78], [-9.34, 2.263, 10.78], [-11.857, 3.269, 10.78], [-0.726, 1.76, 10.78], [-3.243, 2.766, 10.78], [-5.759, 3.772, 10.78], [-7.55, 3.018, 8.852], [-10.066, 4.024, 8.852], [-12.583, 5.03, 8.852], [-13.648, 2.515, 8.852], [-1.452, 3.521, 8.852], [-3.968, 4.526, 8.852], [-6.485, 5.532, 8.852], [-9.002, 6.538, 8.852], [-11.518, 7.544, 8.852], [-14.035, 8.55, 8.852], [-15.1, 6.035, 8.852], [-2.904, 7.041, 8.852], [-5.42, 8.047, 8.852], [-7.937, 9.053, 8.852], [-8.614, 0.503, 8.852], [-11.131, 1.509, 8.852], [0.0, 0.0, 8.852], [-2.517, 1.006, 8.852], [-5.033, 2.012, 8.852], [-6.824, 1.257, 7.047], [-9.34, 2.263, 7.047], [-11.857, 3.269, 7.047], [-12.922, 0.754, 7.047], [-0.726, 1.76, 7.047], [-3.243, 2.766, 7.047], [-5.759, 3.772, 7.047], [-8.276, 4.778, 7.047], [-10.792, 5.784, 7.047], [-13.309, 6.79, 7.047], [-14.374, 4.275, 7.047], [-2.178, 5.281, 7.047], [-4.694, 6.287, 7.047], [-7.211, 7.293, 7.047], [-9.728, 8.299, 7.047], [-12.244, 9.305, 7.047], [-15.826, 7.796, 7.047], [-3.63, 8.802, 7.047], [-4.307, 0.252, 7.047]]}}], "notes_on_the_results": {"notes": ["in the first cell, the atoms of the sheet's lowest plane lie from 1.84 to 2.40 Å over the contact's top plane, and the barriers are means over places that differ by up to 0.29 eV", "in the second cell, the atoms of the sheet's lowest plane lie from 1.85 to 2.40 Å over the contact's top plane, and the barriers are means over places that differ by up to 0.30 eV", "a bond in the sheet has changed by over 10%, so the barriers only say where the free sheet's edges would lie"]}, "run_times": ["starting structure from the learned potential PET-MAD, 2 runs (131 to 150 atoms): 169 to 247 s each on 16 vCPUs (AMD EPYC).", "r²SCAN+rVV10 relaxation in our DFT code, 2 runs (131 to 150 atoms): 1,300 to 1,525 s each on 60 vCPUs (AMD EPYC).", "r²SCAN+rVV10 single point in our DFT code, 2 runs (131 to 150 atoms): 257 to 395 s each on 60 vCPUs (AMD EPYC).", "r²SCAN+rVV10 single points on the whole and its two parts in our DFT code, 2 runs (131 to 150 atoms): 304 to 406 s each on 60 vCPUs (AMD EPYC)."]}